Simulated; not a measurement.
{"property": "core-level binding energies and their shifts (XPS)", "surface": "Ru(0001), with a quarter layer of O in hcp hollows (2×2)", "species": "Ru(EtCp)(dmpd) ((2,4-dimethylpentadienyl)(ethylcyclopentadienyl)ruthenium), adsorbed whole. 1 of its C is bonded to 1 Ru of the surface.", "structure_from": "r²SCAN+rVV10 in our DFT code relaxed it, after a search with a learned potential. It's the lowest structure found in which the adsorbate stays whole, and its reactions, which may lead lower, weren't searched for. In that functional it lies at -1.59 eV from the clean slab and the free adsorbate.", "series": ["Core levels after adsorption of compounds of Ru on Ru(0001), with a quarter layer of O in hcp hollows (2×2), changing the ligands", "Core levels after adsorption of Ru(EtCp)(dmpd) on metals with adsorbed O, changing the metal, with its usual cover of O", "Core levels after adsorption of Ru(EtCp)(dmpd) on the metals, nitrides and oxides that meet in selective deposition, changing the surface", "Core levels after adsorption of Ru(EtCp)(dmpd) on Ru(0001), changing how the surface is ended"], "slab": "The slab was cut from the bulk crystal, with 4 atomic layers. The lowest 2 are held at the bulk's places. Here its cell has 65 Ru, 4 O, 14 C and 20 H in all, on 1.01 nm², which makes 0.99 of the added species per nm².", "definition": "A binding energy is the energy that takes one electron out of that atom's core shell, with the other electrons relaxed and the nuclei held, as in the main line of an X-ray photoelectron spectrum (XPS). It counts from the Fermi level. For a shift from a gas, the clean face's work function is added. A shift is this line less the other, so that a positive one is a higher binding energy. Its initial-state part is the change in the depth of the shell's Kohn–Sham level without a hole, and its final-state part is the rest, which is negative where the hole is better screened. Satellites, multiplets and vibrations are left out.", "method": "Plane-wave PAW DFT in VASP 6.6.1, in r²SCAN, RPBE and PBEsol, all on that one structure, with a cutoff of 450 eV, real-space projectors, Gaussian smearing of 0.15 eV, a shifted 3×3 mesh, and the Coulomb kernel cut off across the vacuum. The PAW files are Ru, O, C and H. Each energy is the difference of two self-consistent total energies, with and without the hole (ΔSCF). The hole is spherical and has no spin, and the rest of the core is frozen. The runs have no spin. The electron goes to the Fermi level. Our own classical correction, for a charge and its mirror image with the calculated dipole, takes out the repulsion of the hole's periodic images. Charges are Bader's, from critic2, and count the hole's own. They're only a rough guide to a shift, since a hole makes its atom's basin swell, and the border between two atoms of one element moves easily. So a species' gain of Bader electrons overstates what the hole draws from the slab, most of all where its atom is bonded to the surface. A bond here is a distance within about 0.4 Å of the sum of two covalent radii.", "scale": "The calculation gives only differences, so each functional is made to match one measured line of each element, which no shift depends on: Ru 3d5/2 at 280 eV from the Fermi level in ruthenium (as given by the X-Ray Data Booklet); C 1s at 290.84 eV in CH4 gas (as given by Wang and Chong, 2025).", "known_errors": "Our lab check was on faces of metals, clean and with atoms or small molecules. r²SCAN missed 19 measured shifts of the substrate's own top atoms by 0.07 eV on average, or 20% of their mean size (RPBE by 0.06 eV and PBEsol by 0.06 eV), and by 0.1 at most, and had the right sign in 15 of the 15 of 0.2 eV or more. It missed 34 binding energies by 0.20 eV on average, or 0.05% (RPBE by 0.26 eV and PBEsol by 0.27 eV), and by 0.7 at most. In a change of those from one species or surface to another it missed by 0.29 eV, or 23% of the changes' mean size. That met our own marks. It had no case like this one, with such a species on this sort of substrate, so these values' errors may be larger. A transition metal's own line in a compound is less sure: r²SCAN missed 6 measured shifts of Ti, Cr, Fe and Co between gases by 0.45 eV on average, or 18% (HSE06 by 0.30 eV). On the molecules by which we chose the PAW files, r²SCAN's shifts differed on average from those of all-electron PySCF, whose whole core relaxes, by 0.34 eV for Ru (5%; 3 molecules; 0.07 eV in the final-state part alone) and 0.05 eV for C (1%; 10 molecules; 0.03 eV in the final-state part alone). In tests on Al, Cu or Ru, a line moved by 0.02 eV on average and 0.07 at most with the holes twice as far apart, at the same coverage (6 holes, in PBEsol); by 0.01 eV on average and 0.02 at most with a finer k-mesh (6 holes, in PBEsol); by 0.04 eV on average and 0.14 at most with a cutoff of 600 eV and exact projectors (6 holes, in r²SCAN). At the top of a tall species the holes' distance moved one by 0.11 eV. No thicker slab of a metal was tested. No shift of a surface species from a free molecule was checked against measurements, and such a one also has the error of the face's vacuum level. The lines are for this coverage, and include the field of the species in the other cells. In three PBEsol tests outside metals, a quarter of the coverage moved a line by 0.14 to 0.37 eV, or 14 to 27% of the species' change to the vacuum level. A line also depends on its structure: bonds 0.02 Å shorter moved one molecule's Hf 4f by 0.22 eV.", "substrate": {"about": "Its own lines are of a hole in a supercell of 96 atoms of the bulk crystal, at the slab's calculated lattice. The scales' crystals have lattices of their own, so even a pure metal's line can differ a little from the one that sets its scale.", "binding_energy_eV": {"Ru 3d5/2": {"r²SCAN": 279.99, "RPBE": 280.0, "PBEsol": 279.99}}, "clean_face's_work_function_eV": {"r²SCAN": 5.21, "RPBE": 5.02, "PBEsol": 5.3}, "work_function_with_the_species_in_r²SCAN_eV": 3.36}, "lines": [{"line": "Ru 3d5/2", "atom": "Ru1", "which_is": "Ru in Ru(EtCp)(dmpd), bonded to 10 C", "atoms_like_it_with_itself": 1, "bond_lengths_ang": {"C": "2.14 to 2.32"}, "height_over_the_clean_face's_outermost_heavy_atom_ang": 3.2, "binding_energy_eV": {"r²SCAN": 280.63, "RPBE": 280.56, "PBEsol": 280.47}, "shifts": [{"from": "the substrate's own line", "eV": {"r²SCAN": 0.64, "RPBE": 0.57, "PBEsol": 0.48}, "initial-state_part_in_r²SCAN_eV": -0.4, "final-state_part_in_r²SCAN_eV": 1.04}, {"from": "free Ru(EtCp)(dmpd)'s Ru bonded to 10 C", "eV": {"r²SCAN": 0.23, "RPBE": 0.08, "PBEsol": 0.24}, "initial-state_part_in_r²SCAN_eV": 2.13, "final-state_part_in_r²SCAN_eV": -1.9}], "in_r²SCAN": {"bader_charge_without_and_with_the_hole_e": [0.69, 0.38], "species'_gain_of_bader_electrons_with_the_hole": 0.76, "correction_for_the_hole's_images_already_included_eV": -0.03}}, {"line": "C 1s", "atom": "C2", "which_is": "C in Ru(EtCp)(dmpd), bonded to 2 H, C and Ru, and to Ru of the surface", "atoms_like_it_with_itself": 1, "bond_lengths_ang": {"H": [1.09, 1.11], "C": [1.44], "Ru": [2.32], "surface Ru": [2.31]}, "height_over_the_clean_face's_outermost_heavy_atom_ang": 1.1, "binding_energy_eV": {"r²SCAN": 284.04, "RPBE": 284.1, "PBEsol": 284.14}, "shifts": [{"from": "free Ru(EtCp)(dmpd)'s C bonded to 2 H, C and Ru", "eV": {"r²SCAN": 0.22, "RPBE": 0.11, "PBEsol": 0.26}, "initial-state_part_in_r²SCAN_eV": 2.21, "final-state_part_in_r²SCAN_eV": -1.99}], "in_r²SCAN": {"bader_charge_without_and_with_the_hole_e": [-0.3, -1.22], "species'_gain_of_bader_electrons_with_the_hole": 0.6, "correction_for_the_hole's_images_already_included_eV": -0.03}}, {"line": "C 1s", "atom": "C3", "which_is": "C in Ru(EtCp)(dmpd), bonded to 3 C and Ru", "atoms_like_it_with_itself": 3, "bond_lengths_ang": {"C": [1.43, 1.43, 1.5], "Ru": [2.24]}, "height_over_the_clean_face's_outermost_heavy_atom_ang": 3.7, "binding_energy_eV": {"r²SCAN": 285.33, "RPBE": 285.28, "PBEsol": 285.37}, "shifts": [{"from": "free Ru(EtCp)(dmpd)'s C bonded to 3 C and Ru (the mean of 3 such atoms, at 290.18 eV in r²SCAN, which lie from 290.13 to 290.21)", "eV": {"r²SCAN": 0.36, "RPBE": 0.21, "PBEsol": 0.34}, "initial-state_part_in_r²SCAN_eV": 1.99, "final-state_part_in_r²SCAN_eV": -1.63}], "in_r²SCAN": {"bader_charge_without_and_with_the_hole_e": [-0.09, -1.21], "species'_gain_of_bader_electrons_with_the_hole": 0.73, "range_of_the_like_atoms'_initial-state_shifts_from_this_one_eV": [-0.04, 0.11], "correction_for_the_hole's_images_already_included_eV": -0.05}}, {"line": "C 1s", "atom": "C4", "which_is": "C in Ru(EtCp)(dmpd), bonded to 2 H, C and Ru", "atoms_like_it_with_itself": 1, "bond_lengths_ang": {"H": [1.09, 1.09], "C": [1.42], "Ru": [2.16]}, "height_over_the_clean_face's_outermost_heavy_atom_ang": 2.1, "binding_energy_eV": {"r²SCAN": 283.9, "RPBE": 283.93, "PBEsol": 283.94}, "shifts": [{"from": "free Ru(EtCp)(dmpd)'s C bonded to 2 H, C and Ru", "eV": {"r²SCAN": 0.08, "RPBE": -0.05, "PBEsol": 0.06}, "initial-state_part_in_r²SCAN_eV": 1.93, "final-state_part_in_r²SCAN_eV": -1.85}], "in_r²SCAN": {"bader_charge_without_and_with_the_hole_e": [-0.18, -1.21], "species'_gain_of_bader_electrons_with_the_hole": 0.54, "correction_for_the_hole's_images_already_included_eV": -0.06}}, {"line": "C 1s", "atom": "C5", "which_is": "C in Ru(EtCp)(dmpd), bonded to H, 2 C and Ru", "atoms_like_it_with_itself": 5, "bond_lengths_ang": {"H": [1.09], "C": [1.42, 1.42], "Ru": [2.21]}, "height_over_the_clean_face's_outermost_heavy_atom_ang": 2.7, "binding_energy_eV": {"r²SCAN": 285.09, "RPBE": 285.07, "PBEsol": 285.1}, "shifts": [{"from": "free Ru(EtCp)(dmpd)'s C bonded to H, 2 C and Ru (the one at 289.97 eV in r²SCAN, 1.43, 1.43 and 2.18 Å from its heavy neighbours)", "eV": {"RPBE": 0.19, "PBEsol": 0.31}, "initial-state_part_in_r²SCAN_eV": 1.86, "final-state_part_in_r²SCAN_eV": -1.53}], "in_r²SCAN": {"bader_charge_without_and_with_the_hole_e": [-0.12, -1.2], "species'_gain_of_bader_electrons_with_the_hole": 0.61, "range_of_the_like_atoms'_initial-state_shifts_from_this_one_eV": [-0.11, 0.18], "correction_for_the_hole's_images_already_included_eV": -0.07}}, {"line": "C 1s", "atom": "C6", "which_is": "C in Ru(EtCp)(dmpd), bonded to 3 H and C", "atoms_like_it_with_itself": 3, "bond_lengths_ang": {"H": [1.09, 1.09, 1.1], "C": [1.5]}, "height_over_the_clean_face's_outermost_heavy_atom_ang": 2.4, "doubt": "With a hole in every cell the work function is under 2 eV, so the species probably draws too many electrons. In one such test, putting the holes twice as far apart cut those by 30%, and the line by 0.11 eV.", "binding_energy_eV": {"r²SCAN": 284.89, "RPBE": 284.91, "PBEsol": 284.79}, "shifts": [{"from": "free Ru(EtCp)(dmpd)'s C bonded to 3 H and C (the mean of 3 such atoms, at 290.25 eV in r²SCAN)", "eV": {"r²SCAN": -0.15, "RPBE": -0.26, "PBEsol": -0.17}, "initial-state_part_in_r²SCAN_eV": 1.55, "final-state_part_in_r²SCAN_eV": -1.7}], "in_r²SCAN": {"bader_charge_without_and_with_the_hole_e": [0.01, -1.14], "species'_gain_of_bader_electrons_with_the_hole": 0.44, "range_of_the_like_atoms'_initial-state_shifts_from_this_one_eV": [-0.12, 0.32], "correction_for_the_hole's_images_already_included_eV": -0.07}}, {"line": "C 1s", "atom": "C7", "which_is": "C in Ru(EtCp)(dmpd), bonded to 2 H and 2 C", "atoms_like_it_with_itself": 1, "bond_lengths_ang": {"H": [1.1, 1.1], "C": [1.5, 1.52]}, "height_over_the_clean_face's_outermost_heavy_atom_ang": 2.8, "doubt": "With a hole in every cell the work function is under 2 eV, so the species probably draws too many electrons. In one such test, putting the holes twice as far apart cut those by 30%, and the line by 0.11 eV.", "binding_energy_eV": {"r²SCAN": 285.32, "RPBE": 285.33, "PBEsol": 285.24}, "shifts": [{"from": "free Ru(EtCp)(dmpd)'s C bonded to 2 H and 2 C", "eV": {"r²SCAN": 0.02, "RPBE": -0.08, "PBEsol": -0.01}, "initial-state_part_in_r²SCAN_eV": 1.55, "final-state_part_in_r²SCAN_eV": -1.53}], "in_r²SCAN": {"bader_charge_without_and_with_the_hole_e": [0.04, -1.11], "species'_gain_of_bader_electrons_with_the_hole": 0.45, "correction_for_the_hole's_images_already_included_eV": -0.09}}, {"line": "Ru 3d5/2", "atom": "Ru8", "which_is": "surface Ru bonded to 9 Ru, and to C of the species", "atoms_like_it_with_itself": 1, "bond_lengths_ang": {"Ru": "2.60 to 2.72", "species C": [2.31]}, "height_over_the_clean_face's_outermost_heavy_atom_ang": -1.2, "binding_energy_eV": {"r²SCAN": 279.58, "RPBE": 279.62, "PBEsol": 279.64}, "shifts": [{"from": "the substrate's own line", "eV": {"r²SCAN": -0.41, "RPBE": -0.38, "PBEsol": -0.35}, "initial-state_part_in_r²SCAN_eV": -0.37, "final-state_part_in_r²SCAN_eV": -0.04}], "in_r²SCAN": {"bader_charge_without_and_with_the_hole_e": [0.08, -0.22], "correction_for_the_hole's_images_already_included_eV": 0.0}}], "agreement_of_the_functionals": {"shifts_whose_sign_they_agree_on": 6, "shifts_whose_sign_they_disagree_on": 0, "other_shifts_within_0.1_eV_of_zero_in_one_or_more": 3, "their_mean_span": "0.13 eV, or 47% of the shifts' mean size"}, "clean_face's_top_atoms'_binding_energies_in_r²SCAN_eV": ["Ru bonded to O and 9 Ru, 1.1 Å deep: 280.10", "Ru bonded to 9 Ru, 1.2 Å deep: 279.49", "Ru bonded to 12 Ru, 3.2 Å deep: 280.20"], "structure": {"about": "In Å, with z along the outward normal. The atoms with lines are numbered, and the rest of the species and the slab's nearest atoms follow.", "cell_ang": [[10.788, 0.0, 0.0], [-5.394, 9.343, 0.0], [0.0, 0.0, 24.0]], "atoms": ["Ru1 0.00 0.00 0.00", "C2 -1.13 -0.12 -2.02", "C3 0.08 -2.18 0.51", "C4 1.26 1.39 -1.07", "C5 -1.08 1.88 -0.43", "C6 -3.19 0.63 -0.80", "C7 -0.26 -3.31 -0.41", "Ru8 -1.00 0.08 -4.32", "C 1.37 -1.57 0.62", "C -1.73 -3.67 -0.47", "C -0.79 -1.52 1.43", "C -0.05 -0.50 2.10", "C 1.29 -0.54 1.62", "H 2.24 -1.84 0.04", "H 0.12 -3.09 -1.42", "H 0.32 -4.19 -0.08", "H -2.34 -2.84 -0.84", "H -2.11 -3.96 0.51", "H -1.88 -4.51 -1.16", "H -1.84 -1.74 1.56", "H -0.43 0.15 2.87", "H 2.11 0.09 1.95", "C -1.73 0.81 -1.10", "C 0.32 2.14 -0.32", "C 0.77 3.13 0.71", "H -1.64 -1.07 -2.01", "H -0.02 -0.21 -2.08", "H -3.48 -0.42 -0.88", "H -3.79 1.18 -1.53", "H -3.44 1.00 0.20", "H -1.71 2.44 0.26", "H 0.08 3.21 1.55", "H 0.86 4.12 0.24", "H 1.76 2.87 1.09", "H 1.11 1.24 -2.14", "H 2.31 1.51 -0.81", "O 1.70 -1.49 -3.16", "O -3.70 -1.50 -3.17", "Ru 1.71 0.15 -4.33", "Ru 0.43 2.38 -4.31", "Ru -2.37 0.86 -6.39", "Ru 0.37 0.86 -6.40", "Ru -1.00 -1.50 -6.39", "Ru -2.27 -2.33 -4.32", "Ru -3.71 0.16 -4.31", "Ru -2.44 2.38 -4.31", "Ru 0.28 -2.32 -4.32", "O -6.39 3.19 -3.16", "O -1.00 3.20 -3.18", "Ru 2.97 2.37 -4.32", "Ru -4.97 2.36 -4.31", "Ru -1.00 -4.51 -4.31"]}, "run_times": ["the ground state of a slab in VASP, in PBEsol and then RPBE and then r²SCAN (103 atoms): 2,872 s on 16 vCPUs (AMD EPYC).", "a core hole of a slab in VASP, in PBEsol and then RPBE and then r²SCAN, 8 runs (103 atoms): 1,324 to 3,270 s each on 16 vCPUs (AMD EPYC, Intel Xeon)."]}